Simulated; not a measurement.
{"formula": "Cu2ZnSnS4", "space_group": "I-4", "property": "each d shell's own U and V, and the gap and moments with them", "method": {"name": "linear response for U and V, starting from the crystal as relaxed in r²SCAN", "program": "dft", "settings": {"element": "Cu"}, "run_in": "PBEsol+U+V", "as_run": ["Linear response in the DFT code, in PBEsol, gives this crystal no U. Cu has a full d shell, with every orbital at least 97% filled, and a full shell barely responds to a shift of its levels, so that a U from it would mean nothing."], "in_general": "U, the repulsion within a d shell, and V, that with the ligands' p shells, come from their occupations' response to shifted levels, self-consistently in PBEsol, on the ground state's structure and magnetic order. A U belongs to its functional and orbitals, here the 2+ ions'. Gaps missed measured ones by 0.7 eV on average. A 3d oxide's valence top can be falsely O p, as in LiCoO₂. The DFT code calculates the states, their responses and each U and V. Our own scripts take means, gaps and orbitals' shares from its outputs, and the middle of any V that it gives only as a range."}, "values": {"mean_U_by_linear_response_in_eV": null, "mean_V_to_the_ligands_by_linear_response_in_eV": null, "band_gap_by_PBEsol+U+V_in_eV": null, "largest_moment_of_an_atom_by_PBEsol+U+V_in_μB": null, "d_share_of_the_valence-band_top_by_PBEsol+U+V_in_%": null}, "structure": {"cell": {"a": 5.414, "c": 10.823}, "sites": [["Cu", "2a", 0, 0, 0], ["Cu", "2c", 0, 0.5, 0.25], ["Zn", "2b", 0, 0, 0.5], ["Sn", "2d", 0, 0.5, 0.75], ["S", "8g", 0.2422, 0.2642, 0.3791]], "relaxed_in": "r²SCAN", "starting_structure": "a measured one from the Crystallography Open Database"}, "notes_on_the_results": {"notes": ["Linear response in the DFT code, in PBEsol, gives this crystal no U. Cu has a full d shell, with every orbital at least 97% filled, and a full shell barely responds to a shift of its levels, so that a U from it would mean nothing."]}, "run_times": {"this_calculation": ["PBEsol+U+V ground state (8 atoms, 3×3×3 k-mesh): 2 s on 16 vCPUs (Intel Xeon)."]}}